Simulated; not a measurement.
{"formula": "NaIn2GaF6", "space_group": "Fm-3m", "property": "refractive index and optical absorption", "method": {"name": "r²SCAN by independent particles, moved to HSE06's gap, without excitons, local fields, phonons or spin–orbit coupling", "program": "dft", "known_error": "In our tests on 54 crystals with direct gaps over 1.2 eV, it missed the refractive index measured below the gap by 3% on average, while Abbe numbers were about a quarter too high, and absorption near the edge was often only half the measured."}, "notes": ["The onsets rest on HSE06's gap, which is too narrow in such halides, and leave out excitons, which lower a real edge and so take back part of that error. In our tests on five, that gap lay from 1.5 eV under the measured edge of absorption to 0.3 above it.", "The remaining notes are on the crystal's structure and ground state.", "The gap of a halide in r²SCAN is typically 25 to 35% too narrow, by our tests."], "structure": {"cell": {"a": 8.396}, "sites": [["Na", "4a", 0, 0, 0], ["In", "8c", 0.25, 0.25, 0.25], ["Ga", "4b", 0.5, 0.5, 0.5], ["F", "24e", 0.2731, 0, 0]], "relaxed_in": "r²SCAN", "starting_structure": "a calculated one from the Alexandria database"}, "values": {"refractive_index_at_long_wavelengths": 1.82, "electronic_permittivity": 3.32, "refractive_index_at_589_nm": 1.89, "abbe_number": 18, "onset_of_direct_absorption_at_1_per_μm_eV": 4.26, "onset_above_band_gap_eV": 0.18, "onset_of_direct_absorption_at_10_per_μm_eV": 4.34, "direct_absorption_at_589_nm_per_μm": 0, "efficiency_of_an_ideal_solar_cell_0.5_μm_thick_by_direct_absorption_percent": 0.0}, "ground_state": {"method": "r²SCAN", "program": "dft", "energy_above_hull_meV_per_atom": 35, "magnetic_order": "none"}, "notes_on_the_results": {"notes": ["Every transition is moved up by 0.61 eV, which makes the least direct gap 4.08 eV, as in HSE06. That is also its band gap.", "The transition across r²SCAN's least direct gap, at X, is forbidden or nearly so: its Kane energy 2|p|²/m is under 0.01 eV. The first transition at that point whose mean Kane energy is 1 eV or more lies 0.20 eV higher.", "Up to 11 eV, the mean ε₂, smoothed by 0.1 eV, has peaks of 5.1 at 5.5 eV and 4.1 at 7.4 eV."]}, "run_times": {"this_property": ["HSE06 single point (10 atoms, 4×4×4 k-mesh): 15 s on 16 vCPUs (Intel Xeon).", "r²SCAN single point with independent-particle optics (10 atoms, 5×5×5 k-mesh, 77 bands, k·p interpolation between the k-points): 25 s on 4 vCPUs (Intel Xeon).", "r²SCAN single point with independent-particle optics (10 atoms, 5×5×5 k-mesh, 1 k-point for the optics, 17 empty bands): 8 s on 4 vCPUs (Intel Xeon).", "Together these used 6.2 vCPU-minutes."]}}